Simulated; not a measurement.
{"formula": "Hf2SeS3", "space_group": "P-3m1", "property": "one free layer's structure and bands, and the energy to peel it off the crystal", "method": {"name": "r²SCAN+rVV10, with HSE06 for the gap that is marked so", "program": "dft", "known_error": "In our tests its exfoliation energies lay within the wide scatter of measurements for three crystals and 35% under the one measurement for a fourth, the gaps of 11 monolayers were on average a fifth narrower than tunnelling spectra give on a substrate (which itself narrows them), and the ionisation energies of three dichalcogenides were within 0.15 eV of the usual values on a substrate, so that with the narrow gaps their affinities came out 0.4 to 0.6 eV too large, while wide-gap BN's ionisation energy was 1.5 eV too small. Those tests were all without HSE06."}, "notes": ["The layer's other figures leave out spin–orbit coupling.", "The shortest contact between the crystal's layers is Se–S.", "The layer was relaxed with about 14 Å of vacuum between its images, keeping its symmetry, and wasn't tested for distortions or unstable vibrations. Its cell is converged to about 0.3% by its stress, with any steps made between relaxations in fixed cells.", "The space group and the ground state are the bulk crystal's, as are the sizes of the errors in the later notes, though their warnings about the method hold for the layer too."], "caution": "Some of these results are doubtful; see the notes after them.", "values": {"exfoliation_energy_meV_per_Å2": 17.9, "exfoliation_energy_meV_per_atom": 69, "layer_band_gap_eV": 1.24, "layer_gap_is_direct": true, "layer_valence_top_at": "Γ", "layer_conduction_bottom_at": "Γ", "layer_band_gap_hse06_eV": 1.69, "layer_band_gap_with_spin_orbit_eV": 1.13, "layer_ionisation_energy_eV": 6.42, "layer_electron_affinity_eV": 5.18, "layer_magnetic_order": "none", "layer_thickness_between_outermost_nuclei_Å": 3.24, "layer_strain_when_freed_percent": 0.0, "layer_spacing_in_the_crystal_Å": 5.99, "shortest_contact_between_layers_Å": 3.63}, "structure": {"free_layer": {"layer_group_in_its_standard_setting": "p-3m1", "cell": {"a": 7.316, "b": 7.316, "gamma": 120.0}, "columns": ["element", "x", "y", "height_Å"], "atoms": [["Hf", 0.0, 0.0, 0.0], ["Hf", 0.0, 0.5, 0.0], ["Hf", 0.5, 0.0, 0.0], ["Hf", 0.5, 0.5, 0.0], ["Se", 0.6667, 0.3333, -1.621], ["Se", 0.3333, 0.6667, 1.621], ["S", 0.1671, 0.3342, -1.418], ["S", 0.1671, 0.8329, -1.418], ["S", 0.6658, 0.8329, -1.418], ["S", 0.3342, 0.1671, 1.418], ["S", 0.8329, 0.1671, 1.418], ["S", 0.8329, 0.6658, 1.418]], "relaxed_in": "r²SCAN+rVV10"}, "bulk_crystal": {"cell": {"a": 7.316, "c": 5.995}, "sites": [["Hf", "1a", 0, 0, 0], ["Hf", "3e", 0.5, 0, 0], ["Se", "2d", "1/3", "2/3", 0.2693], ["S", "6i", 0.1669, 0.8331, 0.7631]], "relaxed_in": "r²SCAN+rVV10", "starting_structure": "a calculated one from the Alexandria database"}}, "ground_state": {"method": "r²SCAN+rVV10", "program": "dft", "energy_above_hull_meV_per_atom": 3, "magnetic_order": "none"}, "notes_on_the_results": {"notes": ["Where the edges lie is less sure than the gap, since other valleys may come close.", "In HSE06, by the DFT code, at the same positions and without spin–orbit coupling, the layer's gap is 1.69 eV, direct or nearly so. The crystal's gap in HSE06 is 1.52 eV.", "In the DFT code's r²SCAN+rVV10, the layer's gap is 1.13 eV with spin–orbit coupling and 1.24 eV without.", "The remaining notes are on the crystal's structure and ground state.", "At its size, the gap in r²SCAN+rVV10 is typically 20 to 40% too narrow, by our tests, and can be under half the real one."]}, "run_times": {"this_property": ["r²SCAN+rVV10 single point, 7 runs (12 atoms): from 12 s (80 k-points) to 22 s (16 k-points, cell with vacuum) on 4 vCPUs (AMD EPYC), summing to 1.9 min.", "r²SCAN+rVV10 single point, 4 runs (12 atoms, 80 k-points): 8 to 11 s each on 16 vCPUs (AMD EPYC), summing to 38 s.", "r²SCAN+rVV10 relaxation in a fixed cell, 2 runs (12 atoms, 16 k-points, cell with vacuum, 4 steps): 8 to 11 s each on 16 vCPUs (AMD EPYC).", "r²SCAN+rVV10 single point with band energies, 2 runs (12 atoms, 16 k-points, bands at 14 k-points, cell with vacuum): 10 to 13 s each on 16 vCPUs (AMD EPYC).", "r²SCAN+rVV10 single point with band energies, 2 runs (12 atoms, 16 k-points, bands at 6 k-points, cell with vacuum): 22 s each on 4 vCPUs (AMD EPYC).", "HSE06 single point with band energies (12 atoms, 36 k-points, bands at 2 k-points, cell with vacuum): 62 s on 32 vCPUs (AMD EPYC).", "HSE06 single point with band energies (12 atoms, 80 k-points, bands at 3 k-points): 51 s on 16 vCPUs (AMD EPYC).", "r²SCAN+rVV10+SOC single point with band energies, 2 runs (12 atoms, 9 k-points, cell with vacuum): 17 s (bands at 8 k-points) and 21 s (with a search for the band edges over many further k-points) on 16 vCPUs (AMD EPYC).", "Together these used 89 vCPU-minutes."]}}